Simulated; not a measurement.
{"step": "Mo((CH3)3CN)Cl2* → MoCl2* + (CH3)3CN*", "face": "Mo(110)", "about": "Part of a network of reactions for the thermal atomic layer deposition of Mo on itself. The slab was cut from the crystal at rev-vdW-DF2's lattice (a = 3.149 Å), and is 6.7 Å thick, with its lowest 50% of atoms held. In rev-vdW-DF2's tests of this slab with Cl, CO and an adatom, a finer k-mesh than the energies' moved an energy of adsorption by up to 0.03 eV (1.5%), a wider cell (where the site was the same) by 0.02 eV (0.8%), and more held layers by 0.02 eV (0.9%), where the percentages are of those energies' mean size. ", "method": "Plane-wave PAW DFT in our DFT code. rev-vdW-DF2 made the structures and vibrations, from starts that learned potentials proposed, and r²SCAN+rVV10, optB88-vdW and RPBE are single points on those structures. optB88-vdW is close kin to rev-vdW-DF2, so their agreement shows little, and RPBE has no dispersion, so it binds large fragments too weakly. A star marks what is adsorbed. Each fragment is alone in its cell on a clean face, where a film that grows is crowded and rough. Energies are electronic, with no zero-point energy unless they say so. The slab is Mo64, with its lowest 32 atoms held, in a cell of 1.12 nm² by 25 Å, with a dipole correction. Its k-mesh is 2×2 shifted for structures and 3×3 for energies, which are extrapolated from a Gaussian smearing of 0.2 eV. Each energy had a search for lower electronic states. rev-vdW-DF2's also tested for a magnet, and the other methods have spin only where it found one. Wavenumbers are with the slab held still, so by the reduced mass the stretch of a bond to one of its atoms is too low, by up to about half where that atom is much the lighter. Reactants and products are each at their lowest found, and apart, from runs that aren't among those timed here. Atoms count as bonded within 1.22 times the sum of their covalent radii plus 0.1 Å, and hollows of different stacking aren't told apart.", "search": "The learned potential PET-MAD began 18 scans and 40 guesses with the bonds half made, and refined the lowest, which it also tried at 24 other places. Another learned potential climbed from 32 copies of the lowest tops. DFT tried 3 of the lowest paths, and a lower one may exist. Moves between sites and conformers are taken to be faster than the step. One calculator jumped between all these structures, which is the likely cause of any warning on its trajectory's energy.", "known_errors": ["Against 15 barriers of small molecules on Ru, Rh, Ir and NiAl, derived from measurements (three are those of functionals that match molecular beams, one of them RPBE), the mean absolute error was 0.41 eV (46% of the mean size) in rev-vdW-DF2, 0.50 (55%) in r²SCAN+rVV10, 0.35 (39%) in optB88-vdW and 0.16 (18%) in RPBE. On average rev-vdW-DF2 put the 7 from the gas 0.56 eV (77%) too low, the 5 splittings on the surface 0.29 eV (31%) too low and the 3 recombinations 0.28 eV (22%) too high. In rev-vdW-DF2, 29 differences between them of over 0.2 eV (0.87 on average) were 58% off, and 86% had the right sign. So rev-vdW-DF2 missed our pass mark (0.2 eV and 25%, with differences under 50% off and 85% right in sign). RPBE met it. Trends between faces are barely tested. No measured case had a halogen, a precursor or a large ligand, or was on Mo or a silicide.", "In all 26 whole reactions that were checked against tabulated enthalpies (of metal halides, carbonyls and RuO₄), all four methods put the way from the gaseous precursor to the film too far uphill, by a mean 1.6 to 1.9 eV a molecule (47% to 57% of the mean size). Their spread doesn't show this error, and how it's shared among the steps is unknown.", "A random 162 steps were searched again on PET-MAD alone, about three times as hard and from another seed. In rev-vdW-DF2 its top was over 0.1 eV lower (about 14% of a typical barrier) in 24, and that much higher in 11. Only 10 of the lower ones were converged saddles that lead to the products, and those were at most 0.5 eV lower.", "As a test of the program alone, VASP made r²SCAN+rVV10 single points on the same structures for 1099 steps of smaller fragments without spin. Its barriers differed from our DFT code's by a mean 0.004 eV (0.6% of their mean size), and by at most 0.03."], "outcome": "The top is a saddle that was converged on DFT's forces, with a negative curvature along its mode. DFT relaxations from its two sides gave the structures before and after it. Those could stop at 0.05 eV/Å, so either may be a shelf and no true minimum.", "top_above_the_reactants_eV": {"rev-vdW-DF2": 0.54, "r²SCAN+rVV10": 0.62, "optB88-vdW": 0.5, "RPBE": 0.57, "range": "0.12 eV, 22% of their mean size (0.12 eV without RPBE)"}, "reaction_energy_eV": {"rev-vdW-DF2": -0.88, "r²SCAN+rVV10": -0.78, "optB88-vdW": -0.93, "RPBE": -1.17, "range": "0.39 eV, 41% of their mean size (0.15 eV without RPBE)", "signs": "agree"}, "rates": {"about": "By transition-state theory, at kT/h over the highest in free energy of the top and the two sides, with no tunnelling, diffusion or count of equivalent paths. Where two fragments meet, a constant is per site, and is to be multiplied by both coverages. The adsorbate's atoms vibrate harmonically on a rigid slab, with imaginary modes and those under 50 cm⁻¹ raised to that, which understates the entropy of what is loosely bound.", "°C": [200, 300, 400], "forward": {"rev-vdW-DF2_zero_point_change_to_the_top_eV": -0.01, "rev-vdW-DF2_prefactor_over_the_top_at_300_°C_per_s": "3.1e+12", "log10_rate_constant_per_s": {"rev-vdW-DF2": [6.8, 7.8, 8.5], "r²SCAN+rVV10": [5.9, 7.1, 7.9], "optB88-vdW": [7.2, 8.1, 8.8], "RPBE": [6.4, 7.5, 8.2], "range": [1.3, 1.0, 0.9], "range_without_RPBE": [1.3, 1.0, 0.9]}}, "backward": {"rev-vdW-DF2_zero_point_change_to_the_top_eV": -0.03, "rev-vdW-DF2_prefactor_over_the_top_at_300_°C_per_s": "2.1e+12", "log10_rate_constant_per_s": {"rev-vdW-DF2": [-2.5, 0.1, 1.9], "r²SCAN+rVV10": [-2.4, 0.2, 2.0], "optB88-vdW": [-2.7, -0.1, 1.8], "RPBE": [-6.0, -2.8, -0.6], "range": [3.6, 3.0, 2.6], "range_without_RPBE": [0.3, 0.3, 0.2]}}}, "in_rev-vdW-DF2": {"apart": {"Mo((CH3)3CN)Cl2*": "Mo to 4 Mo; N to 3 Mo; Cl to 1 Mo; Cl to 3 Mo", "MoCl2*": "Mo to 4 Mo; Cl to 1 Mo (×2)", "(CH3)3CN*": "N to 3 Mo"}, "along_the_path": {"before": {"eV_against_the_top_on_the_structures_mesh": -0.24, "parting_Mo1–N15_Å": 2.06, "bonded": "Mo to 4 Mo; N to 2 Mo; Cl to 2 Mo; Cl to 1 Mo"}, "top": {"eV_against_the_top_on_the_structures_mesh": 0.0, "parting_Mo1–N15_Å": 2.77, "bonded": "Mo to 4 Mo; N to 3 Mo; Cl to 2 Mo; Cl to 1 Mo"}, "after": {"eV_against_the_top_on_the_structures_mesh": -0.78, "parting_Mo1–N15_Å": 3.54, "bonded": "Mo to 4 Mo; N to 3 Mo; Cl to 2 Mo; Cl to 1 Mo"}}, "at_the_top": {"bonds_to_the_slab_Å": {"Mo1–Mo(s)": [2.3, 2.49, 3.14, 3.18], "N15–Mo(s)": [2.11, 2.19, 2.19], "Cl16–Mo(s)": [2.55, 2.62], "Cl17–Mo(s)": [2.54]}, "own_bonds_Å": {"C2–C6": 1.53, "C6–C7": 1.54, "C6–C11": 1.54, "C6–N15": 1.52, "Mo1–Cl16": 2.57, "Mo1–Cl17": 2.41}, "bader_charge_e": -1.56, "bader_charges_e": {"Mo1": 0.6, "C2": -0.01, "C6": 0.32, "C7": -0.02, "C11": 0.01, "N15": -1.2, "Cl16": -0.62, "Cl17": -0.61}, "work_function_eV": {"clean": 4.84, "with_it": 4.03}, "d_band_centre_of_the_bonded_atoms_when_clean_eV": -0.21, "largest_move_of_a_slab_atom_Å": 0.2, "wavenumbers_cm-1": "31i 48 57 65 88 108 132 164 166 190 203 212 218 231 255 279 300 351 356 375 462 490 502 747 840 887 894 920 989 1002 1125 1192 1194 1318 1330 1360 1395 1414 1420 1433 1445 1452 2832 2891 2913 2928 2963 2978 2982 2989 3017", "structure_Å": "Mo1 0.00 0.00 1.90; C2 4.12 1.23 3.05; H3 4.45 1.19 4.10; H4 4.22 0.21 2.63; H5 4.81 1.90 2.50; C6 2.67 1.72 2.94; C7 1.85 0.85 3.90; H8 0.80 1.19 4.00; H9 2.28 0.91 4.92; H10 1.90 -0.22 3.61; C11 2.59 3.18 3.40; H12 2.92 3.27 4.45; H13 1.56 3.57 3.33; H14 3.24 3.82 2.78; N15 2.22 1.62 1.50; Cl16 -0.83 2.40 2.29; Cl17 -0.57 -2.23 2.63; Mo(s) -1.16 -0.03 -0.08; Mo(s) -0.11 -2.61 0.16; Mo(s) 1.74 -0.03 0.13; Mo(s) 0.74 2.58 0.20; Mo(s) 3.43 2.54 0.04; Mo(s) -2.05 2.63 0.07"}}, "doubts": ["Some of these results are doubtful; see the notes after them."], "notes_on_the_results": {"doubts": ["Mo((CH3)3CN)Cl2* is 0.12 eV higher in rev-vdW-DF2 in the lowest pose found with no bond past the usual limit."]}, "run_times": ["a search for a fragment's poses with the learned potential PET-MAD (81 atoms): 1,053 s on 16 vCPUs (AMD EPYC).", "a search for a step's saddles with the learned potential PET-MAD (81 atoms): 2,091 s on 16 vCPUs (AMD EPYC).", "rev-vdW-DF2 search for a saddle and its ends in our DFT code, with the learned potential PET-MAD choosing the steps, 2 runs (81 atoms): 1,359 to 1,910 s each on 16 vCPUs (AMD EPYC).", "rev-vdW-DF2 relaxation of a slab in our DFT code (64 atoms): 29 s on 16 vCPUs (AMD EPYC).", "rev-vdW-DF2 single point on a slab in our DFT code, with a search for lower electronic states, 3 runs (64 to 81 atoms): 20 to 453 s each on 16 vCPUs (AMD EPYC).", "r²SCAN+rVV10 single point on a slab in our DFT code, with a search for lower electronic states, 2 runs (64 to 81 atoms): 166 to 223 s each on 16 vCPUs (AMD EPYC).", "optB88-vdW single point on a slab in our DFT code, with a search for lower electronic states, 2 runs (64 to 81 atoms): 41 to 103 s each on 16 vCPUs (AMD EPYC).", "RPBE single point on a slab in our DFT code, with a search for lower electronic states, 2 runs (64 to 81 atoms): 45 to 88 s each on 16 vCPUs (AMD EPYC).", "searches for saddles and their ends with a learned potential, and not DFT (81 atoms): 24 s on one shared H100.", "rev-vdW-DF2 force constants of an adsorbate by finite differences in our DFT code, 3 runs (81 atoms): 572 to 878 s each on 16 vCPUs (AMD EPYC)."]}